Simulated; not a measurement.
{"formula": "Na3Sb", "space_group": "P6_3/mmc", "property": "the band gap in the modified Becke–Johnson potential, a semilocal stand-in for a hybrid", "method": {"name": "the mBJ potential, starting from the crystal as relaxed in r²SCAN+rVV10", "program": "VASP 6.6.1", "run_in": "mBJ", "in_general": "Tran and Blaha's potential (2009) is made for gaps. It is self-consistent on the ground state's structure and magnetic order, without spin–orbit coupling. In our tests against measured gaps, it erred by 0.2 eV without bias for 29 common s–p semiconductors, where r²SCAN was 0.55 too low. mBJ averaged 0.7 too low for wide-gap insulators, 0.4 for empty d shells and 1.3 for copper(I). Open d shells can be far off. VASP gives the potential and its levels, and our own scripts find the band edges.", "caveats": ["The authors of mBJ fitted its two parameters to the measured band gaps of 23 solids, and this crystal may have been among them."]}, "structure": {"cell": {"a": 5.305, "c": 9.436}, "sites": [["Na", "2b", 0, 0, 0.25], ["Na", "4f", "1/3", "2/3", 0.5832], ["Sb", "2c", "1/3", "2/3", 0.25]], "relaxed_in": "r²SCAN+rVV10", "starting_structure": "a measured one from the Crystallography Open Database"}, "values": {"band_gap_in_mBJ_in_eV": 1.56, "excess_of_the_least_direct_gap_over_the_band_gap_in_mBJ_in_eV": 0}, "notes_on_the_results": {"notes": ["Band gap in mBJ, by VASP, on the structure that r²SCAN+rVV10 gave: 1.56 eV, direct, at Γ.", "The potential's strength c, which follows from the cell's mean of |∇ρ|/ρ, is 1.18. Becke and Johnson's own potential has c = 1.", "Band gap in r²SCAN+rVV10 itself, by our DFT code in the ground state: 0.98 eV, direct, at Γ."]}, "run_times": {"this_calculation": ["VASP, mBJ ground state and band-edge search (8 atoms, 108 k-points): 2.8 min on 16 vCPUs (Intel Xeon)."]}}